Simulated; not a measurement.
{"formula": "KSO2Br", "space_group": "Pmmn", "property": "electric field gradients and quadrupole couplings", "method": {"name": "r²SCAN+rVV10", "program": "dft", "known_error": "In our tests on 74 crystals, 83 quadrupole couplings of various elements lay typically 10% from the measured ones, and within 25% four times in five, though small ones can be far off."}, "notes": ["The gradients are for atoms at rest. Vzz is the tensor's principal value of largest size. A coupling is the size of eQVzz/h, for the isotope's tabulated quadrupole moment Q (Stone, IAEA, INDC(NDS)-0833, 2021).", "The remaining notes are on the crystal's structure and ground state.", "The gap in r²SCAN+rVV10 is typically 20 to 30% too narrow, by our tests."], "caution": "The crystal's structure or ground state is in some doubt; see the notes after the results.", "structure": {"origin_choice": 2, "cell": {"a": 5.247, "b": 5.739, "c": 7.229}, "sites": [["K", "2a", 0.25, 0.25, 0.2086], ["S", "2a", 0.25, 0.25, 0.7385], ["Br", "2b", 0.25, 0.75, 0.412], ["O", "4e", 0.25, 0.0383, 0.8522]], "relaxed_in": "r²SCAN+rVV10", "starting_structure": "a calculated one, made by putting other elements into a structure from the Materials Project or the Crystallography Open Database and relaxing it with the learned potential PET-OMat"}, "values": {"sites": {"K": {"Vzz_1e21_V_per_m2": 1.1, "asymmetry": 0.33, "isotope": "39K", "quadrupole_coupling_size_MHz": 1.6, "highest_NQR_line_MHz": 0.816}, "S": {"Vzz_1e21_V_per_m2": -17.4, "asymmetry": 0.53, "isotope": "33S", "quadrupole_coupling_size_MHz": 29.3, "highest_NQR_line_MHz": 15.3}, "Br": {"Vzz_1e21_V_per_m2": 18.6, "asymmetry": 0.37, "Vzz_axis": "along a", "isotope": "79Br", "quadrupole_coupling_size_MHz": 139, "highest_NQR_line_MHz": 70.8}, "O": {"Vzz_1e21_V_per_m2": -9.38, "asymmetry": 0.66, "isotope": "17O", "quadrupole_coupling_size_MHz": 5.81, "highest_NQR_line_MHz": 1.63}}}, "ground_state": {"method": "r²SCAN+rVV10", "program": "dft", "energy_above_hull_meV_per_atom": 50, "magnetic_order": "none"}, "notes_on_the_results": {"notes": ["By Löwdin's projections, Br's p orbital along the axis of Vzz holds 1.70 electrons, and the two across it 1.92 each on average. These counts move charge from anions to cations, so they compare only between sites with like neighbours, and to about 0.03 electron. In our tests such counts followed large changes of a gradient, but not always those of about 10%.", "The remaining notes are on the crystal's structure and ground state.", "The crystal's relaxation moved far from the starting structure.", "The crystal's relaxation began in space group P2_1/m with 10 atoms in the primitive cell, and ended within 0.03 Å of the higher symmetry of space group Pmmn."]}, "run_times": {"this_property": ["r²SCAN+rVV10 single point with electric field gradients (10 atoms, 200 k-points): 8 s on 16 vCPUs (Intel Xeon).", "r²SCAN+rVV10 single point (10 atoms, 200 k-points): 10 s on 16 vCPUs (Intel Xeon).", "Together these used 4.8 vCPU-minutes."]}}